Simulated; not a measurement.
{"formula": "LaFeGe", "space_group": "P4/nmm", "property": "orbital make-up of the electronic states", "method": {"name": "r²SCAN, with Löwdin's projections of the states", "program": "our DFT code", "known_error": "In our tests on 61 crystals, our DFT code and VASP agreed within 0.05 eV on a centre and 1 point on a share nine times in ten, but another choice of orbitals often changes a share by 10 to 60% of itself, and typically moves a centre by 0.1 eV, or by 0.3 for an early metal's d and 0.7 for a metal's p."}, "notes": ["Our DFT code projects the states on free atoms' orbitals, made orthogonal by Löwdin's method, and our own script averages over energy, so counts and shares are approximate.", "A shell's centre is the mean energy of the middle 80% of its filled states, over all its element's atoms, and its marks are the means around their 10% and 90% points. Its count includes its share of the bonds, so a formally empty shell has one too.", "Energies are from the Fermi level, and states are counted down to −12 eV, or −17 for La 5d, Ge 4s and Ge 4p. A shell may have gaps between its marks, so its centre is a mean and needn't be a level. Weight in a distant band can pull a mark far out, and the centre too.", "Densities of states are of both spins, and are converged to about 5%, except beside narrow peaks and in dips. Those at the Fermi level are averaged over about 0.1 eV, so beside a steep edge they take in its tail.", "The rest of the states lies in shells that aren't named, such as most elements' outer s, or in no orbital, as between the atoms. Most metals' empty p shells aren't projected on, so their neighbours' counts and shares take in part of that weight.", "The d shell of La is wide enough to take in part of the neighbours' states, so its weight in the filled states and at the Fermi level can be too high.", "The f shell of La is empty in the free atom, so its count is mixed in from other states, and its weight in the filled states and at the Fermi level depends much on the projection.", "The remaining notes are on the crystal's structure and ground state.", "r²SCAN puts the magnetic metals Cr, Fe and Co too low in energy beside many of their compounds, so one that has been made can seem unstable, most of all where that element is among its competing phases.", "r²SCAN can give a metal moments that are too large, or that the real one lacks, and can choose the wrong order."], "caution": "The crystal's structure or ground state is in some doubt; see the notes after the results.", "structure": {"origin_choice": 2, "cell": {"a": 4.291, "c": 7.02}, "sites": [["La", "2c", 0.25, 0.25, 0.3195], ["Fe", "2a", 0.75, 0.25, 0], ["Ge", "2c", 0.25, 0.25, 0.8115]], "relaxed_in": "r²SCAN", "starting_structure": "a calculated one from the Alexandria database"}, "values": {"filled_shells": {"La 5d": {"electrons_per_atom": 2.3, "centre_eV": -2.14, "lower_mark_eV": -6.6, "upper_mark_eV": -0.3}, "La 4f": {"electrons_per_atom": 0.2, "centre_eV": -1.76, "lower_mark_eV": -4.7, "upper_mark_eV": -0.3}, "Fe 3d": {"electrons_per_atom": 6.7, "centre_eV": -2.77, "lower_mark_eV": -4.2, "upper_mark_eV": -0.7}, "Ge 4s": {"electrons_per_atom": 1.4, "centre_eV": -8.97, "lower_mark_eV": -9.6, "upper_mark_eV": -6.3}, "Ge 4p": {"electrons_per_atom": 3.1, "centre_eV": -2.78, "lower_mark_eV": -4.5, "upper_mark_eV": -1.2}}, "states_at_the_fermi_level_per_eV_per_atom": 0.66, "mean_states_per_eV_per_atom_in_ranges_from_the_fermi_level": {"−1.5 to 0 eV": 0.74, "−0.3 to 0 eV": 0.6, "0 to 0.3 eV": 1.08, "0 to 1.5 eV": 0.99}, "shares_at_the_fermi_level_percent": {"La 5d": 43, "Fe 3d": 39, "Ge 4p": 6, "La 4f": 4, "the rest": 8}, "states_at_the_fermi_level_per_eV_per_atom_of_its_element": {"La 5d": 0.87, "La 4f": 0.077, "Fe 3d": 0.78, "Ge 4s": 0.006, "Ge 4p": 0.11}}, "ground_state": {"method": "r²SCAN", "program": "our DFT code", "energy_above_hull_meV_per_atom": 147, "magnetic_order": "antiferromagnetic"}, "notes_on_the_results": {"notes": ["Within 1.5 eV of the Fermi level the density of states, per eV and atom and averaged over about 0.1 eV, is highest (1.46) at −1.10 eV. It stays above half of that from −1.33 to −0.88 eV. Within 1.5 eV of the Fermi level it is lowest (0.53) at −0.40 eV.", "The remaining notes are on the crystal's structure and ground state.", "In its magnetic order, a distortion strains the crystal by up to 0.7%, which is averaged out in the structure that is given."]}, "run_times": {"this_property": ["Our DFT code, r²SCAN single point with density of states (12 atoms, 180 k-points, 1,210-point k-mesh for the density of states, spin-polarised): 80 s on 16 vCPUs (AMD EPYC)."]}}